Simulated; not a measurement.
{"formula": "La2In8Sn", "space_group": "P4/mmm", "property": "optical response and colour of a metal", "method": {"name": "r²SCAN", "program": "dft", "known_error": "In our tests on 21 metals, its reflectance near 633 nm missed the measured one by 4 percentage points in the median, but by 19 to 28 in copper, TiN and AuAl₂, and in an earlier test by 38 in VN."}, "notes": ["The spectrum is that of independent particles, without local fields or spin–orbit coupling. The free electrons' damping isn't calculated, but taken as 0.1 eV. The transitions between bands are smeared by 0.1 eV, and their lifetimes, which would smooth peaks and dips, are left out.", "A reflectance is a flat surface's at normal incidence, and the colour is that of its mirror reflection in daylight. They and ε are means over polarisations. The film is free-standing and has that mean ε, and the sunlight is AM1.5G. The sphere is far smaller than the wavelength, and a value for a range is a mean over photon energy.", "r²SCAN misplaces the f levels of La, so the transitions from or to them are unreliable.", "The lowest plasmon is taken as the first energy at which ε₁ rises through zero with an ε₂ under 2, or under 5 if that zero is sharp. The strongest peak of energy loss can lie far higher. Over 8 eV ε₁ often grazes zero, so the plasmon can be many eV wide, and another zero could have counted. Its energy hasn't been tested against measurement."], "values": {"unscreened_plasma_energy_of_free_electrons_eV": 4.4, "least_unscreened_plasma_energy_over_polarisations_eV": 4.33, "polarisation_of_plasmon_and_onset": "none, as they are those of the mean ε", "lowest_plasmon_eV": 11.77, "interband_onset_eV": null, "reflectance_percent": {"450 nm": 69, "550 nm": 71, "633 nm": 73, "650 nm": 73}, "permittivity_at_633_nm": {"ε1": -18, "ε2": 24}, "interband_ε2": {"0.5 eV": 119, "0.75 eV": 73, "1 eV": 54, "1.25 eV": 48, "1.5 eV": 35, "2 eV": 23, "3 eV": 10, "5 eV": 5.2}, "plasmonic_quality_−ε1/ε2_at_633_nm": 0.75, "colour_CIELAB": {"L*": 88, "a*": 0, "b*": 2, "C*": 2}, "sunlight_absorbed_by_an_opaque_piece_percent": 27, "daylight_through_a_10_nm_film_percent": 19, "width_of_hyperbolic_range_eV": 0.0, "absorption_of_a_small_sphere_in_water_um2_per_um3": {"400 to 700 nm": 14, "700 to 1350 nm": 3.0}, "mean_interband_ε2_from_800_to_2500_nm": 61}, "structure": {"cell": {"a": 4.692, "c": 14.05}, "sites": [["La", "2g", 0, 0, 0.3267], ["In", "2e", 0, 0.5, 0.5], ["In", "2h", 0.5, 0.5, 0.3331], ["In", "4i", 0, 0.5, 0.1498], ["Sn", "1a", 0, 0, 0]], "relaxed_in": "r²SCAN", "starting_structure": "a calculated one from the Alexandria database"}, "ground_state": {"method": "r²SCAN", "program": "dft", "energy_above_hull_meV_per_atom": 83, "magnetic_order": "none"}, "notes_on_the_results": {"notes": ["The free electrons' plasma energy is 4.40 eV (4.4 across c and 4.3 along c). With the transitions between bands, the lowest plasmon lies at 11.77 eV, where the mean ε₁ rises through zero and ε₂, with the free electrons' part, is 0.22.", "The mean ε₂ of the transitions between bands is already over 1 at 0.3 eV, the lowest energy that is looked at, so no onset is given. A clear window, in which it stays under 1 just above the plasmon, is looked for only where the plasmon lies under 5 eV.", "At 633 nm, depending on the polarisation, it reflects 71% across c and 77% along c, a contrast of 6 points.", "The absorption of a small sphere of it in water has no strong, clear peak between 0.5 and 5 eV, but rises to 103 μm² per μm³ by 5 eV. The sphere's plasmon needs ε₁ near −3.5 and a small ε₂."]}, "run_times": {"this_property": ["r²SCAN single point with independent-particle optics (11 atoms, 243 k-points, 181 bands, k·p interpolation between the k-points): 2.8 min on 4 vCPUs (Intel Xeon)."]}}